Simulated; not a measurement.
{"formula": "Rb2ZrAs2", "space_group": "Ibam", "property": "electric field gradients and quadrupole couplings", "method": {"name": "r²SCAN+rVV10", "program": "dft", "known_error": "In our tests on 74 crystals, 83 quadrupole couplings of various elements lay typically 10% from the measured ones, and within 25% four times in five, though small ones can be far off."}, "notes": ["The gradients are for atoms at rest. Vzz is the tensor's principal value of largest size. A coupling is the size of eQVzz/h, for the isotope's tabulated quadrupole moment Q (Stone, IAEA, INDC(NDS)-0833, 2021)."], "caution": "Some of these results are doubtful; see the notes after them.", "values": {"sites": {"Rb": {"Vzz_1e21_V_per_m2": -3.19, "asymmetry": 0.86, "isotope": "87Rb", "quadrupole_coupling_size_MHz": 10.3, "highest_NQR_line_MHz": 5.75}, "Zr": {"Vzz_1e21_V_per_m2": -10.1, "asymmetry": 0.16, "isotope": "91Zr", "quadrupole_coupling_size_MHz": 42.9, "highest_NQR_line_MHz": 12.8}, "As": {"Vzz_1e21_V_per_m2": 9.83, "asymmetry": 0.28, "Vzz_axis": "at 89° to its shortest bond (to Zr)", "isotope": "75As", "quadrupole_coupling_size_MHz": 73.9, "highest_NQR_line_MHz": 37.4}}}, "structure": {"cell": {"a": 7.592, "b": 13.847, "c": 6.907}, "sites": [["Rb", "8j", 0.1402, 0.347, 0], ["Zr", "4a", 0, 0, 0.25], ["As", "8j", 0.1854, 0.0986, 0]], "relaxed_in": "r²SCAN+rVV10", "starting_structure": "a calculated one from the Alexandria database"}, "ground_state": {"method": "r²SCAN+rVV10", "program": "dft", "energy_above_hull_meV_per_atom": 8, "magnetic_order": "none"}, "notes_on_the_results": {"notes": ["By Löwdin's projections, As's p orbital along the axis of Vzz holds 1.41 electrons, and the two across it 1.43 each on average. These counts move charge from anions to cations, so they compare only between sites with like neighbours, and to about 0.03 electron. In our tests an imbalance of under 0.2 electron followed the gradient poorly.", "Where the asymmetry is near 1, Vzz's sign and axis say little.", "The remaining notes are on the crystal's structure and ground state.", "At its size, the gap in r²SCAN+rVV10 is typically 20 to 40% too narrow, by our tests, and can be under half the real one."]}, "run_times": {"this_property": ["r²SCAN+rVV10 single point with electric field gradients (10 atoms, 135 k-points): 57 s on 4 vCPUs (Intel Xeon).", "r²SCAN+rVV10 single point (10 atoms, 135 k-points): 67 s on 4 vCPUs (Intel Xeon).", "Together these used 8.3 vCPU-minutes."]}}